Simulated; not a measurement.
{"formula": "Mg3CrRh4", "space_group": "P4/mmm", "property": "relaxed structure and formation energy", "method": {"name": "r²SCAN", "program": "dft", "known_error": "On magnetic metals in our tests, it missed measured formation enthalpies by 0.08 eV per atom and volumes by 2% on average. Its competing phases and elements may have used any of our builds. Put on one zero, their energies agreed within 0.13 meV per atom in nine of ten, but about one magnetic run in fifty ended in another state."}, "notes": ["A learned potential took the relaxation's first steps, and DFT finished it. No distortion of lower symmetry was looked for, except any that an order of spins or orbitals brings, so the crystal may be unstable against one.", "The hull is built from a list of measured and predicted phases of these elements, in the same method. Most of those were relaxed by a learned potential and then loosely by DFT, which in a few left the potential's cell as it was.", "In our tests the cohesive energies of 22 transition metals missed by 0.4 eV per atom on average, and a compound carries its elements' errors in proportion.", "The states at the Fermi level are averaged over about 0.1 eV.", "A label such as Mg1 counts that element's sites, in the structure's order.", "The formation energy is relative to hcp Mg, antiferromagnetic bcc Cr and fcc Rh.", "r²SCAN puts the magnetic metals Cr, Fe and Co too low in energy beside many of their compounds, so one that has been made can seem unstable, most of all where that element is among its competing phases. In our tests, the formation energies of CoSb, Co₂P, Zr₂Co, HfCo₂, FeGe, FeSi and Cr₃Si lay about 0.1 to 0.2 eV per atom above measured ones, but those of Pt's alloys with Cr or Fe (CrPt₃, FePt, FePt₃ and Fe₃Pt) lay about as far below.", "r²SCAN can give a metal moments that are too large, or that the real one lacks, and can choose the wrong order."], "structure": {"cell": {"a": 4.318, "c": 6.154}, "sites": [["Mg", "1a", 0, 0, 0], ["Mg", "1b", 0, 0, 0.5], ["Mg", "1c", 0.5, 0.5, 0], ["Cr", "1d", 0.5, 0.5, 0.5], ["Rh", "4i", 0, 0.5, 0.2584]], "relaxed_in": "r²SCAN", "before_relaxation": {"source": "a guess, made by putting other elements into another crystal's structure, and relaxing or resizing it with learned potentials", "space_group": "P4/mmm", "cell": {"a": 4.329, "c": 6.133}, "sites": [["Mg", "1a", 0, 0, 0], ["Mg", "1b", 0, 0, 0.5], ["Mg", "1c", 0.5, 0.5, 0], ["Cr", "1d", 0.5, 0.5, 0.5], ["Rh", "4i", 0, 0.5, 0.2587]]}}, "values": {"formation_energy_eV_per_atom": -0.412, "energy_above_hull_meV_per_atom": 6, "cohesive_energy_eV_per_atom": 4.21, "band_gap_eV": 0.0, "states_at_fermi_level_per_eV_per_atom": 0.43, "unenhanced_sommerfeld_coefficient_mJ_per_K2_per_mol_of_atoms": 1.01, "density_g_per_cm3": 7.76, "volume_Å3_per_atom": 14.35, "magnetic_order": "antiferromagnetic", "kind_of_order_is_decided_in_this_method": true, "net_moment_μB_per_formula_unit": 0.0, "dimensions_of_bonding": 3, "is_polar": false, "nearest_neighbours_Å": {"Cr–Rh": 2.62, "Mg–Rh": 2.62}, "neighbours": {"Mg1": "8 Rh at 2.68 Å and 6 Mg (4 at 3.05 and 2 at 3.08 Å)", "Mg2": "8 Rh at 2.62 Å, 4 Cr at 3.05 Å and 2 Mg at 3.08 Å", "Mg3": "8 Rh at 2.68 Å, 4 Mg at 3.05 Å and 2 Cr at 3.08 Å", "Cr": "8 Rh at 2.62 Å and 6 Mg (4 at 3.05 and 2 at 3.08 Å)", "Rh": "6 Mg (2 at 2.62 and 4 at 2.68 Å), 2 Cr at 2.62 Å and 5 Rh (1 at 2.97 and 4 at 3.05 Å)"}, "lowest_mixture_of_other_formulas": [{"formula": "Mg2CrRh3", "space_group": "Cmmm", "share_of_atoms": 0.5, "formation_energy_eV_per_atom": -0.388, "structure_is_by_analogy": true}, {"formula": "Mg5CrRh6", "space_group": "Immm", "share_of_atoms": 0.5, "formation_energy_eV_per_atom": -0.428, "structure_is_by_analogy": true}], "energy_above_that_mixture_meV_per_atom": -4}, "notes_on_the_results": {"notes": ["The crystal lies 6 meV per atom above another structure of this formula, one from our own calculations in space group P4/mmm too but with its atoms arranged differently. That structure has a formation energy of −0.418 eV per atom and 14.4 Å³ per atom, and is listed with 8 atoms in its primitive cell. On its own mesh of k-points, that structure's gap is zero in r²SCAN.", "The relaxed crystal is itself among the listed phases, one built by analogy with a form of Mg₃ZrRh₄."]}, "run_times": {"relaxation_and_ground_state": ["The learned potential PET-OMat, first guess at the structure, which DFT may not use (8 atoms): 8 s on 4 vCPUs (AMD EPYC).", "r²SCAN single point, 10 runs: from 8 s (8 atoms, 72 k-points, spin-polarised) to 28 s (8 atoms, 768 k-points, spin-polarised) on 4 vCPUs (AMD EPYC), summing to 2.7 min.", "r²SCAN single point, 3 runs (16 atoms, spin-polarised): from 12 s (392 k-points) to 15 s (256 k-points, light settings) on 16 vCPUs (AMD EPYC), summing to 40 s.", "r²SCAN relaxation, 2 runs (spin-polarised): 10 s (8 atoms, 360 k-points, 5 steps) and 29 s (16 atoms, 392 k-points, 4 steps) on 16 vCPUs (AMD EPYC).", "r²SCAN single point with band energies (16 atoms, 392 k-points, bands at 112 k-points, spin-polarised): 23 s on 16 vCPUs (AMD EPYC).", "Together these used 38 vCPU-minutes."]}}